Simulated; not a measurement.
{"formula": "SbSiTe3", "space_group": "R-3", "property": "Bader charges", "method": {"name": "r²SCAN+rVV10, with Bader's analysis of the density", "program": "our DFT code", "known_error": "In our tests on over 100 crystals, our DFT code's and VASP's mean charges of an element differed by 0.01 e in the median, and by about 0.3 e at most, in perchlorates, where our DFT code's match a calculation with all the electrons."}, "notes": ["A Bader charge is not an oxidation state: in a salt it's usually smaller, and in an alloy it also counts how the atoms share the space.", "Our own script averages the atoms' charges, and gives any maximum of the density on a bond between two like atoms of a non-metal or metalloid to those atoms.", "The values leave out spin–orbit coupling.", "The remaining notes are on the crystal's structure and ground state.", "Without spin–orbit coupling, a narrow gap in r²SCAN+rVV10 of a compound of Sb, Te, Hg or Tl can be too wide as well as too narrow.", "With spin–orbit coupling a gap in r²SCAN+rVV10 is usually too narrow, so it needn't be nearer the real one than the gap without."], "structure": {"cell": {"a": 7.204, "c": 21.635}, "sites": [["Sb", "6c", 0, 0, 0.1665], ["Si", "6c", 0, 0, 0.4468], ["Te", "18f", -0.0002, 0.3321, 0.5904]], "relaxed_in": "r²SCAN+rVV10", "starting_structure": "a calculated one from the Open Quantum Materials Database"}, "values": {"mean_charges_e": {"Sb": 0.64, "Si": 0.7, "Te": -0.45}, "mean_basin_volumes_Å3": {"Sb": 25.7, "Si": 16.4, "Te": 40.0}}, "ground_state": {"method": "r²SCAN+rVV10", "program": "our DFT code", "energy_above_hull_meV_per_atom": 0, "magnetic_order": "none"}, "run_times": {"this_property": ["Our DFT code, r²SCAN+rVV10 single point with Bader charges (10 atoms, 5×5×5 k-mesh): 33 s on 4 vCPUs (Intel Xeon)."]}}